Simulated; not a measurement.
{"formula": "CaBi4O9", "space_group": "P2/c", "property": "effective masses", "method": {"name": "r²SCAN without spin–orbit coupling or phonons, as the bare bands' conductivity masses, averaged over each edge's carriers at 300 K", "program": "The DFT code and BoltzTraP2 26.3.1", "known_error": "In our tests against HSE06 with spin–orbit coupling, r²SCAN's mean masses were 8% off for the electrons of 12 semiconductors and 13% off for the holes of nine, which were mostly too light."}, "notes": ["A carrier's mass is the harmonic mean over directions.", "The distance to the next band is the least at one k-point, among the states within 0.1 eV of the edge.", "Spin–orbit coupling on its heavy atoms can change the masses markedly.", "Coordinates of k are in the reciprocal axes of the conventional cell.", "The remaining notes are on the crystal's structure and ground state.", "The gap in r²SCAN is typically 20 to 30% too narrow, by our tests."], "structure": {"cell": {"a": 8.248, "b": 5.712, "c": 11.406, "beta": 129.98}, "sites": [["Ca", "2e", 0, 0.2399, 0.25], ["Bi", "4g", 0.202, 0.2992, 0.0497], ["Bi", "4g", 0.3882, 0.2491, 0.8541], ["O", "2f", 0.5, 0.4274, 0.25], ["O", "4g", 0.1062, 0.4219, 0.6372], ["O", "4g", 0.1792, 0.0747, 0.1744], ["O", "4g", 0.2694, 0.047, 0.9523], ["O", "4g", 0.2896, 0.4846, 0.4449]], "relaxed_in": "r²SCAN", "starting_structure": "a calculated one from the Materials Project"}, "values": {"electron_mass_mₑ": 1.2, "electron_masses_by_direction_mₑ": {"along b": 0.67, "at 9° from the normal to the ab plane": 1.3, "at 9° from a": 5.3}, "electron_density_of_states_mass_mₑ": 1.7, "effective_density_of_conduction_states_at_300_K_per_cm3": 5.4e+19, "conduction_bottom_at": "zone-boundary point k = (0.5, 0, 0)", "distance_to_the_next_conduction_band_eV": 0.07, "hole_mass_mₑ": 2.7, "hole_masses_by_direction_mₑ": {"along b": 1.8, "at 5° from a": 2.4, "at 5° from the normal to the ab plane": 6.9}, "hole_density_of_states_mass_mₑ": 3.2, "effective_density_of_valence_states_at_300_K_per_cm3": 1.4e+20, "valence_top_at": "zone-boundary point k = (0, 0.5, 0)", "distance_to_the_next_valence_band_eV": 0.0}, "ground_state": {"method": "r²SCAN", "program": "dft", "energy_above_hull_meV_per_atom": 26, "magnetic_order": "none"}, "run_times": {"this_property": ["r²SCAN single point with band energies, 5 runs (28 atoms, 24 k-points): from 17 s (bands at 46 k-points) to 45 s (bands at 320 k-points) on 16 vCPUs (AMD EPYC), summing to 2.8 min.", "r²SCAN single point with band energies (28 atoms, 24 k-points, bands at 5 k-points): 19 s on 4 vCPUs (AMD EPYC).", "BoltzTraP2, band interpolation and Boltzmann transport (28 atoms, 6 bands, 559 irreducible k-points): 16 s on 4 vCPUs (AMD EPYC).", "Together these used 47 vCPU-minutes."]}}